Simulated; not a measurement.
{"formula": "TlInF4", "space_group": "C2/c", "property": "effective masses", "method": {"name": "r²SCAN without spin–orbit coupling or phonons, as the bare bands' conductivity masses, averaged over each edge's carriers at 300 K", "program": "The DFT code and BoltzTraP2 26.3.1", "known_error": "In our tests against HSE06 with spin–orbit coupling, r²SCAN's mean masses were 8% off for the electrons of 12 semiconductors and 13% off for the holes of nine, which were mostly too light."}, "notes": ["A carrier's mass is the harmonic mean over directions.", "The distance to the next band is the least at one k-point, among the states within 0.1 eV of the edge.", "Spin–orbit coupling on its heavy atoms can change the masses markedly.", "Coordinates of k are in the reciprocal axes of the conventional cell.", "The remaining notes are on the crystal's structure and ground state.", "Without spin–orbit coupling, the gap in r²SCAN of a halide of Tl or Pb is typically about 10% too narrow."], "caution": "The crystal's structure or ground state is in some doubt; see the notes after the results.", "structure": {"cell": {"a": 13.616, "b": 5.344, "c": 5.804, "beta": 107.44}, "sites": [["Tl", "4e", 0, 0.2282, 0.25], ["In", "4c", 0.25, 0.25, 0], ["F", "8f", 0.1054, 0.3861, 0.9438], ["F", "8f", 0.2027, 0.0627, 0.6641]], "relaxed_in": "r²SCAN", "starting_structure": "a calculated one from the Open Quantum Materials Database"}, "values": {"electron_mass_mₑ": 0.58, "electron_masses_by_direction_mₑ": {"at 6° from the normal to the bc plane": 0.53, "at 6° from c": 0.6, "along b": 0.61}, "electron_density_of_states_mass_mₑ": 0.57, "effective_density_of_conduction_states_at_300_K_per_cm3": 1.1e+19, "conduction_bottom_at": "zone-boundary point k = (1, 0, 0)", "distance_to_the_next_conduction_band_eV": 1.95, "hole_mass_mₑ": 2.0, "hole_masses_by_direction_mₑ": {"at 8° from c": 1.1, "along b": 2.2, "at 8° from the normal to the bc plane": 6.6}, "hole_density_of_states_mass_mₑ": 2.2, "effective_density_of_valence_states_at_300_K_per_cm3": 8.3e+19, "valence_top_at": "zone-boundary point k = (1, 0, 0)", "distance_to_the_next_valence_band_eV": 1.07}, "ground_state": {"method": "r²SCAN", "program": "dft", "energy_above_hull_meV_per_atom": 0, "magnetic_order": "none"}, "notes_on_the_results": {"notes": ["The remaining notes are on the crystal's structure and ground state.", "Learned potentials relaxed some other structures of this formula and put them higher, and DFT didn't calculate them, so one may still be lower."]}, "run_times": {"this_property": ["r²SCAN single point with band energies (12 atoms, 48 k-points, bands at 72 k-points): 12 s on 4 vCPUs (AMD EPYC).", "r²SCAN single point with band energies, 4 runs (12 atoms, 48 k-points): from 9 s to 13 s (both of those: bands at 320 k-points) on 16 vCPUs (AMD EPYC), summing to 44 s.", "BoltzTraP2, band interpolation and Boltzmann transport (12 atoms, 2 bands, 512 irreducible k-points): 5 s on 4 vCPUs (AMD EPYC).", "Together these used 13 vCPU-minutes."]}}